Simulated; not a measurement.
{"formula": "Y2CoRhZn", "space_group": "Imm2", "property": "orbital make-up of the electronic states", "method": {"name": "r²SCAN, with Löwdin's projections of the states", "program": "our DFT code", "known_error": "In our tests on 61 crystals, our DFT code and VASP agreed within 0.05 eV on a centre and 1 point on a share nine times in ten, but another choice of orbitals often changes a share by 10 to 60% of itself, and typically moves a centre by 0.1 eV, or by 0.3 for an early metal's d and 0.7 for a metal's p."}, "notes": ["Our DFT code projects the states on free atoms' orbitals, made orthogonal by Löwdin's method, and our own script averages over energy, so counts and shares are approximate.", "A shell's centre is the mean energy of the middle 80% of its filled states, over all its element's atoms, and its marks are the means around their 10% and 90% points. Its count includes its share of the bonds, so a formally empty shell has one too.", "In our tests against measurement (in arXiv:1505.05245 and arXiv:2007.11150), r²SCAN put the d states of Zn and Cd 1.6 to 3.2 eV too high.", "Energies are from the Fermi level, and states are counted down to −12 eV, or −17 for Y 4d and Zn 3d. A shell may have gaps between its marks, so its centre is a mean and needn't be a level. Weight in a distant band can pull a mark far out, and the centre too.", "Densities of states are of both spins, and are converged to about 5%, except beside narrow peaks and in dips. Those at the Fermi level are averaged over about 0.1 eV, so beside a steep edge they take in its tail.", "The rest of the states lies in shells that aren't named, such as most elements' outer s, or in no orbital, as between the atoms. Most metals' empty p shells aren't projected on, so their neighbours' counts and shares take in part of that weight.", "The d shell of Y is wide enough to take in part of the neighbours' states, so its weight in the filled states and at the Fermi level can be too high.", "The remaining notes are on the crystal's structure and ground state.", "r²SCAN puts the magnetic metals Cr, Fe and Co too low in energy beside many of their compounds, so one that has been made can seem unstable, most of all where that element is among its competing phases.", "r²SCAN can give a metal moments that are too large, or that the real one lacks, and can choose the wrong order."], "values": {"filled_shells": {"Y 4d": {"electrons_per_atom": 2.2, "centre_eV": -2.17, "lower_mark_eV": -4.5, "upper_mark_eV": -0.4}, "Co 3d": {"electrons_per_atom": 7.9, "centre_eV": -1.78, "lower_mark_eV": -3.2, "upper_mark_eV": -0.6}, "Rh 4d": {"electrons_per_atom": 8.5, "centre_eV": -2.61, "lower_mark_eV": -3.6, "upper_mark_eV": -1.3}, "Zn 3d": {"electrons_per_atom": 9.9, "centre_eV": -7.19, "lower_mark_eV": -7.3, "upper_mark_eV": -7.1}}, "states_at_the_fermi_level_per_eV_per_atom": 0.48, "mean_states_per_eV_per_atom_in_ranges_from_the_fermi_level": {"−1.5 to 0 eV": 0.92, "−0.3 to 0 eV": 0.49, "0 to 0.3 eV": 0.58, "0 to 1.5 eV": 0.78}, "shares_at_the_fermi_level_percent": {"Y 4d": 45, "Co 3d": 22, "Rh 4d": 9, "the rest": 24}, "states_at_the_fermi_level_per_eV_per_atom_of_its_element": {"Y 4d": 0.54, "Co 3d": 0.52, "Rh 4d": 0.21, "Zn 3d": 0.005}}, "structure": {"cell": {"a": 4.2, "b": 8.245, "c": 5.555}, "sites": [["Y", "4d", 0, 0.2916, 0], ["Co", "2a", 0, 0, 0.2704], ["Rh", "2a", 0, 0, 0.7093], ["Zn", "2b", 0, 0.5, 0.5074]], "relaxed_in": "r²SCAN", "starting_structure": "a calculated one from the Open Quantum Materials Database"}, "ground_state": {"method": "r²SCAN", "program": "our DFT code", "energy_above_hull_meV_per_atom": 54, "magnetic_order": "antiferromagnetic"}, "notes_on_the_results": {"notes": ["Within 1.5 eV of the Fermi level the density of states, per eV and atom and averaged over about 0.1 eV, is highest (1.24) at −1.20 eV. Within 1.5 eV of the Fermi level it is lowest (0.48) at −0.05 eV."]}, "run_times": {"this_property": ["Our DFT code, r²SCAN single point with density of states (10 atoms, 294 k-points, 1,690-point k-mesh for the density of states, spin-polarised): 1.9 min on 16 vCPUs (AMD EPYC)."]}}